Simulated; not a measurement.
{"formula": "Sc4CS", "space_group": "C2/m", "property": "Bader charges", "method": {"name": "r²SCAN, with Bader's analysis of an all-electron density by linearised augmented plane waves (LAPW), on the structure that was relaxed by PAW", "program": "The DFT code, after a first analysis in the DFT code", "known_error": "LAPW is used since a first analysis by PAW showed a very flat density between the atoms. There a small change of the density can create, remove or multiply the electrons outside the atoms, and the DFT code warns that even a small error or strain can change an atom's charge by over 1 e. We give no figure for LAPW's own error, and these values are for one functional, one volume and one k-mesh, and for its default basis. A larger basis can still change or remove a faint maximum."}, "notes": ["Sites are numbered by element in the order of the structure's list, and are given only where an element's atoms differ by 0.05 e or more.", "A Bader charge is not an oxidation state: in a salt it's usually smaller, and in an alloy it also counts how the atoms share the space.", "Our own script averages the atoms' charges, and gives any maximum of the density on a bond between two like atoms of a non-metal or metalloid to those atoms.", "Electrons between the atoms, as in an electride, count as an atom's unless the density has a maximum there."], "caution": "The crystal's structure or ground state is in some doubt; see the notes after the results.", "values": {"mean_charges_e": {"Sc": 1.13, "C": -2.43, "S": -1.77}, "charges_of_unlike_sites_e": {"Sc1": 1.09, "Sc2": 1.16}, "mean_basin_volumes_Å3": {"Sc": 17.3, "C": 19.9, "S": 25.1}, "electrons_outside_the_atoms_per_formula_unit": 0.32}, "structure": {"cell": {"a": 12.629, "b": 3.44, "c": 6.09, "beta": 117.47}, "sites": [["Sc", "4i", 0.1216, 0, 0.8169], ["Sc", "4i", 0.3846, 0, 0.7482], ["C", "2a", 0, 0, 0], ["S", "2d", 0, 0.5, 0.5]], "relaxed_in": "r²SCAN", "starting_structure": "a calculated one from the Alexandria database"}, "ground_state": {"method": "r²SCAN", "program": "dft", "energy_above_hull_meV_per_atom": 65, "magnetic_order": "antiferromagnetic"}, "notes_on_the_results": {"notes": ["The density has maxima away from the nuclei, whose 0.32 electrons per formula unit belong to no atom.", "Those maxima are faint: on the way to a nearby nucleus the density falls by at most 0.33%. The charges of a formula unit's atoms add up to the electrons outside the atoms, and so depend on them too.", "Without the faint maxima, the charge of one of Sc's sites would be about 0.12 e lower, by a rough estimate that shares each maximum equally among its nearest atoms.", "No other run in this record confirms LAPW's figures.", "The LAPW run was spin-polarised, and its cell of 6 atoms ended with an absolute magnetisation of 1.86 μB, for the first analysis's 1.85. Its warning lost_moment compares with the moments that it began with.", "The basins leave out 3% of the cell, where the density is under 0.001 electrons per bohr³ or belongs to no atom.", "The remaining notes are on the crystal's structure and ground state.", "Another structure of this formula, one from Alexandria in space group Imma, lies 14 meV per atom below the crystal.", "Only some starts reach its moments, and DFT often gives such a metal moments that the real one lacks, so this one's may not be real."]}, "run_times": {"this_property": ["r²SCAN single point with Bader charges (6 atoms, 784 k-points, spin-polarised): 59 s on 16 vCPUs (Intel Xeon).", "r²SCAN all-electron LAPW single point with Bader charges (6 atoms, 784 k-points, spin-polarised): 10 min on 4 vCPUs (Intel Xeon).", "Together these used 56 vCPU-minutes."]}}